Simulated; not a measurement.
{"series": "Metals through graphene with no defect, at 4% biaxial tension", "what_changes": "the metal", "about": "These values are gathered from the members' own records, and the series may have further members that aren't given here. A pair of members is compared in the methods that have both. The methods disagree on it if two put it in opposite orders, each by more than any stated margin, and it's otherwise too close to tell if one is within that margin. Signs are counted likewise. A percentage is null where the mean size is within the margin. Agreement between methods doesn't show that they're right.", "quantities": [{"quantity": "the barrier for one neutral atom to pass through, from where it lands on the upper face (0 where it falls into the opening; a low one can hide a deep trap, as it leaves out the energy to get away), in eV", "methods_and_checks": ["Plane-wave PAW DFT in our DFT code, on a neutral, free-standing sheet. r²SCAN+rVV10 (in TaS₂ and NbS₂, rev-vdW-DF2) relaxed the minima and paths, which the learned potential PET-MAD-S 1.6 proposed, and the other functionals are single points at its structures. The barriers are unchecked, as we found no measured one for a metal's passage through a known opening. Against related measurements, mostly on supported sheets or bulk crystals, r²SCAN+rVV10 missed two of our marks. Taking a top under the free atom's energy plus 0.3 eV as passable, it gave 4 of 5 reported outcomes (3 of them inferred with DFT's help), but not the only one that was blocked, Au at bilayer silica. For K on graphene it gave a binding 46% (0.46 eV) stronger, and a height just over 7% lower, than those on graphite, against marks of 25% and 7%. It met our marks on 6 bond lengths in graphene's holes (1.2% off on average; 4 are EXAFS fits of N-doped carbon powders) and on adatoms' sites and magnetism (5 of 6 right, but not Co's site). The search can miss a lower path or minimum. A second one, with other random starts and twice the effort, moved 5 of 58 random cases' barriers by over 0.1 eV: one down by 0.4 eV (53%), and four up by 8 to 14%. Another learned potential led DFT to a barrier over 0.1 eV lower in 2 of 27 (by 4 to 5%), and to such a deeper minimum in 1 of 28 (by 7% of its binding). Cells about twice as large moved 10 barriers by 0.05 eV on average (1.5% of their mean, but 45% of the smallest), and their binding energies by up to 7%, though the cases that depend most on the k-mesh weren't among them. In 4 cases VASP, on the same structures, differed by up to 0.02 eV in the barrier (at most 8%) and up to 0.13 eV in the binding energy (29% of that one)."], "members": [{"member": "Li", "r²SCAN+rVV10": 5.84, "HSE06+rVV10": 5.82, "rev-vdW-DF2": 5.8, "RPBE": 5.93}, {"member": "Na", "r²SCAN+rVV10": 12.31, "HSE06+rVV10": 12.63, "rev-vdW-DF2": 12.09, "RPBE": 12.15}, {"member": "Al", "r²SCAN+rVV10": 7.15, "HSE06+rVV10": 7.48, "rev-vdW-DF2": 7.47, "RPBE": 7.53}, {"member": "Ti", "r²SCAN+rVV10": 5.58, "HSE06+rVV10": 5.97, "rev-vdW-DF2": 5.4, "RPBE": 5.52}, {"member": "Cr", "note": "In r²SCAN+rVV10 the cell's moment is 6 μB at the upper landing and 2 at the top, so the barrier assumes that the spin changes freely on the way.", "r²SCAN+rVV10": 6.15, "HSE06+rVV10": 6.47, "rev-vdW-DF2": 5.72, "RPBE": 6.4}, {"member": "Mn", "note": "In r²SCAN+rVV10 the cell's moment is 5 μB at the upper landing and 3 at the top, so the barrier assumes that the spin changes freely on the way. The finer k-mesh moved r²SCAN+rVV10's binding energy from 0.63 to 0.74 eV, so it probably depends on the cell's size too.", "r²SCAN+rVV10": 5.63, "HSE06+rVV10": 5.96, "rev-vdW-DF2": 5.13, "RPBE": 5.85}, {"member": "Co", "r²SCAN+rVV10": 4.42, "HSE06+rVV10": 4.8, "rev-vdW-DF2": 4.52, "RPBE": 4.97}, {"member": "Ni", "r²SCAN+rVV10": 4.77, "rev-vdW-DF2": 5.08, "RPBE": 5.47}, {"member": "Cu", "r²SCAN+rVV10": 6.72, "HSE06+rVV10": 7.22, "rev-vdW-DF2": 7.01, "RPBE": 7.36}, {"member": "Mo", "note": "In r²SCAN+rVV10 the cell's moment is 6 μB at the upper landing and 0 at the top, so the barrier assumes that the spin changes freely on the way.", "r²SCAN+rVV10": 5.05, "HSE06+rVV10": 5.21, "rev-vdW-DF2": 4.26, "RPBE": 4.93}, {"member": "Ru", "note": "In r²SCAN+rVV10 the cell's moment is 2 μB at the upper landing and 0 at the top, so the barrier assumes that the spin changes freely on the way.", "r²SCAN+rVV10": 6.37, "HSE06+rVV10": 6.68, "rev-vdW-DF2": 6.26, "RPBE": 6.85}, {"member": "Rh", "r²SCAN+rVV10": 6.55, "HSE06+rVV10": 6.77, "rev-vdW-DF2": 6.64, "RPBE": 7.23}, {"member": "Pd", "r²SCAN+rVV10": 9.32, "HSE06+rVV10": 9.89, "rev-vdW-DF2": 9.14, "RPBE": 9.43}, {"member": "Ag", "r²SCAN+rVV10": 9.8, "HSE06+rVV10": 10.29, "rev-vdW-DF2": 9.7, "RPBE": 10.12}, {"member": "In", "r²SCAN+rVV10": 10.45, "HSE06+rVV10": 10.64, "rev-vdW-DF2": 10.56, "RPBE": 10.66}, {"member": "W", "note": "In r²SCAN+rVV10 the cell's moment is 6 μB at the upper landing and 0 at the top, so the barrier assumes that the spin changes freely on the way.", "r²SCAN+rVV10": 3.64, "HSE06+rVV10": 3.79, "rev-vdW-DF2": 3.19, "RPBE": 3.78}, {"member": "Ir", "r²SCAN+rVV10": 4.76, "HSE06+rVV10": 4.85, "rev-vdW-DF2": 4.97, "RPBE": 5.53}, {"member": "Pt", "r²SCAN+rVV10": 6.52, "HSE06+rVV10": 6.57, "rev-vdW-DF2": 6.81, "RPBE": 7.35}, {"member": "Au", "r²SCAN+rVV10": 9.14, "HSE06+rVV10": 9.43, "rev-vdW-DF2": 9.08, "RPBE": 9.39}]}, {"quantity": "the atom's binding energy in the deepest minimum that was found at the opening with the sheet's atoms in their places, from the free atom (positive where it binds), in eV", "methods_and_checks": ["Plane-wave PAW DFT in our DFT code, on a neutral, free-standing sheet. r²SCAN+rVV10 (in TaS₂ and NbS₂, rev-vdW-DF2) relaxed the minima and paths, which the learned potential PET-MAD-S 1.6 proposed, and the other functionals are single points at its structures. The barriers are unchecked, as we found no measured one for a metal's passage through a known opening. Against related measurements, mostly on supported sheets or bulk crystals, r²SCAN+rVV10 missed two of our marks. Taking a top under the free atom's energy plus 0.3 eV as passable, it gave 4 of 5 reported outcomes (3 of them inferred with DFT's help), but not the only one that was blocked, Au at bilayer silica. For K on graphene it gave a binding 46% (0.46 eV) stronger, and a height just over 7% lower, than those on graphite, against marks of 25% and 7%. It met our marks on 6 bond lengths in graphene's holes (1.2% off on average; 4 are EXAFS fits of N-doped carbon powders) and on adatoms' sites and magnetism (5 of 6 right, but not Co's site). The search can miss a lower path or minimum. A second one, with other random starts and twice the effort, moved 5 of 58 random cases' barriers by over 0.1 eV: one down by 0.4 eV (53%), and four up by 8 to 14%. Another learned potential led DFT to a barrier over 0.1 eV lower in 2 of 27 (by 4 to 5%), and to such a deeper minimum in 1 of 28 (by 7% of its binding). Cells about twice as large moved 10 barriers by 0.05 eV on average (1.5% of their mean, but 45% of the smallest), and their binding energies by up to 7%, though the cases that depend most on the k-mesh weren't among them. In 4 cases VASP, on the same structures, differed by up to 0.02 eV in the barrier (at most 8%) and up to 0.13 eV in the binding energy (29% of that one)."], "members": [{"member": "Li", "r²SCAN+rVV10": 1.76, "HSE06+rVV10": 1.69, "rev-vdW-DF2": 1.67, "RPBE": 1.4}, {"member": "Na", "r²SCAN+rVV10": 1.32, "HSE06+rVV10": 1.19, "rev-vdW-DF2": 1.09, "RPBE": 0.83}, {"member": "Al", "r²SCAN+rVV10": 1.39, "HSE06+rVV10": 1.46, "rev-vdW-DF2": 1.45, "RPBE": 0.98}, {"member": "Ti", "r²SCAN+rVV10": 1.95, "HSE06+rVV10": 1.86, "rev-vdW-DF2": 2.18, "RPBE": 1.59}, {"member": "Cr", "r²SCAN+rVV10": 0.65, "HSE06+rVV10": 0.49, "rev-vdW-DF2": 0.66, "RPBE": 0.15}, {"member": "Mn", "note": "The finer k-mesh moved r²SCAN+rVV10's binding energy from 0.63 to 0.74 eV, so it probably depends on the cell's size too.", "r²SCAN+rVV10": 0.74, "HSE06+rVV10": 0.38, "rev-vdW-DF2": 0.46, "RPBE": 0.06}, {"member": "Co", "r²SCAN+rVV10": 1.16, "HSE06+rVV10": 0.46, "rev-vdW-DF2": 1.54, "RPBE": 0.8}, {"member": "Ni", "r²SCAN+rVV10": 1.66, "HSE06+rVV10": 1.01, "rev-vdW-DF2": 1.94, "RPBE": 1.2}, {"member": "Cu", "r²SCAN+rVV10": 0.78, "HSE06+rVV10": 0.38, "rev-vdW-DF2": 0.53, "RPBE": 0.04}, {"member": "Mo", "r²SCAN+rVV10": 0.46, "HSE06+rVV10": 0.43, "rev-vdW-DF2": 0.55, "RPBE": -0.02}, {"member": "Ru", "r²SCAN+rVV10": 1.96, "HSE06+rVV10": 1.87, "rev-vdW-DF2": 2.31, "RPBE": 1.43}, {"member": "Rh", "r²SCAN+rVV10": 1.82, "HSE06+rVV10": 1.68, "rev-vdW-DF2": 2.18, "RPBE": 1.32}, {"member": "Pd", "r²SCAN+rVV10": 1.79, "HSE06+rVV10": 1.44, "rev-vdW-DF2": 1.55, "RPBE": 0.89}, {"member": "Ag", "r²SCAN+rVV10": 0.31, "HSE06+rVV10": 0.18, "rev-vdW-DF2": 0.18, "RPBE": -0.27}, {"member": "In", "r²SCAN+rVV10": 1.3, "HSE06+rVV10": 1.3, "rev-vdW-DF2": 1.29, "RPBE": 0.73}, {"member": "W", "r²SCAN+rVV10": 0.85, "HSE06+rVV10": 0.8, "rev-vdW-DF2": 0.95, "RPBE": 0.3}, {"member": "Ir", "r²SCAN+rVV10": 1.56, "HSE06+rVV10": 1.55, "rev-vdW-DF2": 1.83, "RPBE": 0.95}, {"member": "Pt", "r²SCAN+rVV10": 2.07, "HSE06+rVV10": 1.93, "rev-vdW-DF2": 2.13, "RPBE": 1.34}, {"member": "Au", "r²SCAN+rVV10": 0.59, "HSE06+rVV10": 0.38, "rev-vdW-DF2": 0.45, "RPBE": -0.16}], "agreement": {"margin": 0.1, "all methods": {"on_each_member's_sign": {"agree": 14, "disagree": 2, "too_close_to_tell": 3}, "on_each_pair's_order": {"agree": 126, "disagree": 16, "too_close_to_tell": 29}}, "HSE06+rVV10 against r²SCAN+rVV10": {"on_each_member's_sign": {"agree": 19, "disagree": 0}, "on_each_pair's_order": {"agree": 137, "disagree": 6, "too_close_to_tell": 28}, "mean_difference": -0.192, "mean_absolute_difference_as_percent_of_the_mean_size": 15.7, "mean_absolute_difference_in_changes_between_members_as_percent_of_their_mean_size": 33.8}, "rev-vdW-DF2 against r²SCAN+rVV10": {"on_each_member's_sign": {"agree": 19, "disagree": 0}, "on_each_pair's_order": {"agree": 140, "disagree": 7, "too_close_to_tell": 24}, "mean_difference": 0.0432, "mean_absolute_difference_as_percent_of_the_mean_size": 14.8, "mean_absolute_difference_in_changes_between_members_as_percent_of_their_mean_size": 39.2}, "RPBE against r²SCAN+rVV10": {"on_each_member's_sign": {"agree": 14, "disagree": 2, "too_close_to_tell": 3}, "on_each_pair's_order": {"agree": 141, "disagree": 4, "too_close_to_tell": 26}, "mean_difference": -0.556, "mean_absolute_difference_as_percent_of_the_mean_size": 43.8, "mean_absolute_difference_in_changes_between_members_as_percent_of_their_mean_size": 25.7}}}]}